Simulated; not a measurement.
{"formula": "Ti2TaO6", "space_group": "P4_2nm", "property": "effective masses", "method": {"name": "r²SCAN+U without spin–orbit coupling or phonons, as the bare bands' conductivity masses, averaged over each edge's carriers at 300 K", "program": "The DFT code and BoltzTraP2 26.3.1", "known_error": "We have no test on magnets or on bands as narrow as its holes', whose masses depend strongly on the functional and the U, and whose real carriers often hop as small polarons."}, "notes": ["A carrier's mass is the harmonic mean over directions.", "The distance to the next band is the least at one k-point, among the states within 0.1 eV of the edge.", "The masses are averaged over magnetic domains.", "Spin–orbit coupling on its heavy atoms can change the masses markedly.", "The moments are held in their order, which a real crystal may have lost at 300 K. Another order, even of nearly the same energy, can halve or double a heavy mass.", "These masses can depend strongly on the U, and with the same U two codes differed by a quarter in one of our tests. Real carriers in such a crystal may hop as small polarons, which are left out.", "The remaining notes are on the crystal's structure and ground state.", "r²SCAN+U can choose the wrong magnetic order, or give one to a crystal that really has none.", "A U can give moments to a compound with one d electron that really has none, as it does the metal SrVO₃, and VO₂, whose ions really pair.", "With a U, an order of the d orbitals can distort a crystal far more than it really does."], "caution": "Some of these results are doubtful; see the notes after them.", "values": {"electron_mass_mₑ": 2.4, "electron_masses_by_direction_mₑ": {"in the ab plane": 2.7, "along c": 1.9}, "electron_density_of_states_mass_mₑ": 7.7, "effective_density_of_conduction_states_at_300_K_per_cm3": 5.4e+20, "distance_to_the_next_conduction_band_of_its_spin_eV": 0.0, "hole_mass_mₑ": 5.7, "hole_masses_by_direction_mₑ": {"in the ab plane": 15, "along c": 2.6}, "hole_density_of_states_mass_mₑ": 12, "effective_density_of_valence_states_at_300_K_per_cm3": 1.1e+21, "distance_to_the_next_valence_band_of_its_spin_eV": 0.0}, "structure": {"cell": {"a": 4.681, "c": 9.089}, "sites": [["Ti", "2a", 0, 0, 0], ["Ti", "2a", 0, 0, 0.329], ["Ta", "2a", 0, 0, 0.6606], ["O", "4c", 0.194, 0.194, 0.8296], ["O", "4c", 0.1996, 0.1996, 0.1551], ["O", "4c", 0.2028, 0.2028, 0.5028]], "relaxed_in": "r²SCAN+U (U = 1.4 eV on Ti)", "starting_structure": "a guess, made by putting other elements into another crystal's structure, and relaxing or resizing it with learned potentials"}, "ground_state": {"method": "r²SCAN+U", "program": "dft", "energy_above_hull_meV_per_atom": 1, "magnetic_order": "antiferromagnetic"}, "notes_on_the_results": {"notes": ["The gap of these bands, 0.90 eV, is well under HSE06's, 1.66, but HSE06 can overstate the gaps of such compounds, so either may be the nearer.", "The magnetic cell is twice as large as the crystal's primitive cell. That folds the bands, so the next band can be the same one, brought from another wavevector.", "The remaining notes are on the crystal's structure and ground state.", "The crystal's relaxation began in space group P4_2/mnm with 18 atoms in the primitive cell, and didn't keep that symmetry.", "The pattern of the opposed spins is in doubt, since the order that was lowest in rougher runs seems to lack a change of structure by which the ground state gained."]}, "run_times": {"this_property": ["r²SCAN+U single point with band energies, 7 runs (36 atoms, 108 k-points, spin-polarised): from 2.8 min (bands at 1 k-point) to 9.1 min (bands at 287 k-points) on 16 vCPUs (Intel Xeon), summing to 46 min.", "BoltzTraP2, band interpolation and Boltzmann transport (36 atoms, 20 bands, 748 irreducible k-points): 48 s on 4 vCPUs (Intel Xeon).", "Together these used 12 vCPU-hours."]}}